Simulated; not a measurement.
{"formula": "C17H12N2", "space_group": "P-1", "property": "relaxed structure and formation energy", "method": {"name": "r²SCAN+rVV10", "program": "dft", "known_error": "On molecular and organic crystals with hydrogen in our tests, none with a Hubbard U, it put 14 formation energies 0.1 eV per atom below their measured enthalpies, and made volumes 5% too small, on average. Its competing phases and elements may have used any of our builds. Put on one zero, their energies agreed within 0.13 meV per atom in nine of ten, but about one magnetic run in fifty ended in another state."}, "notes": ["The hull is built from a list of measured and predicted phases of these elements, in the same method. Most of those were relaxed by a learned potential and then loosely by DFT, which in a few left the potential's cell as it was.", "The formation energy leaves out zero-point energy, which matters with so much hydrogen.", "The cohesive energy is relative to free atoms, and not to free molecules.", "An organic compound can lie far above the hull and still keep, since its bonds change only over high barriers.", "The groups are judged by their atoms' distances, and leave out bonds to metals.", "A label such as C1 counts that element's sites, in the structure's order.", "The formation energy is relative to graphite, H₂ molecules and N₂ molecules.", "Our list of phases has no other structure of this formula, so none was compared.", "In a crystal of molecules, the gap in r²SCAN+rVV10 was typically 35 to 45% narrower than by G₀W₀ in our tests."], "structure": {"cell": {"a": 6.454, "b": 10.156, "c": 10.58, "alpha": 64.49, "beta": 83.04, "gamma": 75.68}, "sites": [["C", "2i", 0.0401, 0.3269, 0.0132], ["C", "2i", -0.0007, 0.2549, 0.4135], ["C", "2i", 0.0793, 0.1637, 0.0313], ["C", "2i", 0.1828, 0.2015, 0.4974], ["C", "2i", 0.2237, 0.1703, 0.9004], ["C", "2i", 0.2314, 0.0859, 0.1513], ["C", "2i", 0.28, 0.3279, 0.0081], ["C", "2i", 0.2739, 0.9422, 0.2513], ["C", "2i", 0.2428, 0.053, 0.5885], ["C", "2i", 0.2383, 0.4591, 0.3994], ["C", "2i", 0.3056, 0.3051, 0.4873], ["C", "2i", 0.3582, 0.1887, 0.1366], ["C", "2i", 0.3568, 0.2857, 0.8825], ["C", "2i", 0.4511, 0.8951, 0.3393], ["C", "2i", 0.4229, 0.0014, 0.6739], ["C", "2i", 0.4741, 0.852, 0.7768], ["C", "2i", 0.5138, 0.7444, 0.4336], ["H", "2i", 0.0397, 0.5939, 0.0848], ["H", "2i", 0.0459, 0.6554, 0.8983], ["H", "2i", 0.0602, 0.8833, 0.9572], ["H", "2i", 0.1241, 0.2093, 0.8095], ["H", "2i", 0.1831, 0.8613, 0.2611], ["H", "2i", 0.1485, 0.9746, 0.5975], ["H", "2i", 0.322, 0.4292, -0.0013], ["H", "2i", 0.3234, 0.0605, 0.9168], ["H", "2i", 0.3187, 0.3859, 0.785], ["H", "2i", 0.3768, 0.775, 0.7862], ["H", "2i", 0.4207, 0.6662, 0.4408], ["H", "2i", 0.4709, 0.7584, 0.1169], ["N", "2i", 0.1496, 0.6977, 0.6566], ["N", "2i", 0.1822, 0.5855, 0.3298]], "relaxed_in": "r²SCAN+rVV10", "before_relaxation": {"source": "a measured one from the Crystallography Open Database", "space_group": "P-1", "cell": {"a": 6.102, "b": 10.708, "c": 11.393, "alpha": 65.17, "beta": 84.77, "gamma": 73.9}, "sites": [["C", "2i", 0.003, 0.3187, 0.0132], ["C", "2i", 0.0154, 0.2489, 0.4094], ["C", "2i", 0.0526, 0.1667, 0.0212], ["C", "2i", 0.2009, 0.1969, 0.5003], ["C", "2i", 0.2032, 0.1785, 0.9028], ["C", "2i", 0.2123, 0.086, 0.137], ["C", "2i", 0.2561, 0.3154, 0.016], ["C", "2i", 0.2569, 0.9502, 0.2289], ["C", "2i", 0.2591, 0.0577, 0.5887], ["C", "2i", 0.2613, 0.4384, 0.411], ["C", "2i", 0.3264, 0.2907, 0.5001], ["C", "2i", 0.3411, 0.1799, 0.1339], ["C", "2i", 0.3415, 0.2809, 0.8982], ["C", "2i", 0.4345, 0.9011, 0.3216], ["C", "2i", 0.4375, 0.0051, 0.6805], ["C", "2i", 0.4902, 0.8633, 0.7769], ["C", "2i", 0.4962, 0.7586, 0.4137], ["H", "2i", 0.0768, 0.6094, 0.0666], ["H", "2i", 0.0779, 0.6706, 0.9128], ["H", "2i", 0.0812, 0.8683, 0.9752], ["H", "2i", 0.1106, 0.2172, 0.8243], ["H", "2i", 0.1711, 0.8899, 0.2308], ["H", "2i", 0.178, 0.9962, 0.5879], ["H", "2i", 0.2864, 0.4008, 0.0155], ["H", "2i", 0.3032, 0.0861, 0.9139], ["H", "2i", 0.31, 0.3666, 0.8182], ["H", "2i", 0.4095, 0.8004, 0.779], ["H", "2i", 0.4138, 0.6966, 0.4159], ["H", "2i", 0.496, 0.7647, 0.0934], ["N", "2i", 0.1343, 0.7096, 0.6618], ["N", "2i", 0.2097, 0.5555, 0.3428]]}}, "values": {"formation_energy_eV_per_atom": 0.06, "energy_above_hull_meV_per_atom": 217, "cohesive_energy_eV_per_atom": 5.38, "band_gap_eV": 2.9, "gap_is_direct": false, "least_direct_gap_eV": 2.98, "density_g_per_cm3": 1.34, "volume_Å3_per_atom": 9.78, "magnetic_order": "none", "covalent_groups_of_non_metals_per_formula_unit": {"C17H12N2": 1}, "dimensions_of_bonding": 0, "is_polar": false, "nearest_neighbours_Å": {"C–H": 1.08, "C–N": 1.16, "C–C": 1.37}, "neighbours": {"C1, C5 and C13": "2 H at 1.09 Å (108 to 111° apart) and 2 C at 1.54 to 1.56 Å (C–C–C 95 to 103°)", "C2 and C10": "1 N at 1.16 Å and 1 C at 1.42 Å (N–C–C 178 to 179°)", "C3 and C7": "1 H at 1.09 Å and 3 C at 1.50 to 1.56 Å", "C4, C6, C11, C14 and C15": "3 C at 1.37 to 1.50 Å", "C8, C9, C16 and C17": "1 H at 1.08 to 1.09 Å and 2 C at 1.37 to 1.42 Å (C–C–C 119 to 121°)", "C12": "3 C (1 at 1.37, 1 at 1.43 and 1 at 1.50 Å)", "H1, H2, H3, H4, H5, H6, H7, H8, H9, H10, H11 and H12": "1 C at 1.08 to 1.09 Å", "N1 and N2": "1 C at 1.16 Å"}, "lowest_mixture_of_other_formulas": [{"formula": "C", "share_of_atoms": 0.5}, {"formula": "NH3", "space_group": "P2_13", "share_of_atoms": 0.258, "formation_energy_eV_per_atom": -0.365, "structure_is_from": "the Materials Project"}, {"formula": "CH4", "space_group": "I-43m", "share_of_atoms": 0.242, "formation_energy_eV_per_atom": -0.258, "structure_is_from": "the Materials Project"}], "energy_above_that_mixture_meV_per_atom": 217}, "measured": ["Measured at 297 K: a = 6.102 Å, b = 10.708 Å, c = 11.393 Å, α = 65.17°, β = 84.77° and γ = 73.90° (Chen et al., Acta Crystallographica E, 2011; COD 2233006). The relaxed volume is 6.5% smaller. In the measured cell, the relaxed fractional coordinates put every atom but H within 0.30 Å of its measured place, and every H within 0.40 Å. A measured place of H is often rough, above all where it was found with X-rays, which hardly see H and put it too near the atom that it is bonded to. One C atom's nearest N in the measured crystal lies at 1.13 Å, and in the relaxed one those two lie 1.16 Å apart. Either the calculation or the measurement may be at fault, since published coordinates are often much less sure than the cell."], "notes_on_the_results": {"notes": ["DFT reaches this structure both by itself and after a learned potential has taken the relaxation's first steps. No distortion of lower symmetry was looked for, except any that an order of spins or orbitals brings, so the crystal may be unstable against one.", "Its volume ends 7% smaller and its cell's c ends 7% shorter than in the measured structure from which it began. The calculation leaves out thermal and zero-point expansion.", "The strongest bonds, judged by their lengths, form separate C₁₇H₁₂N₂ groups, and the shortest contact between those is H–H at 2.43 Å. Between atoms other than H it is C–N at 3.09 Å.", "No moments survive from a start with parallel spins.", "The band gap is indirect, from the zone-boundary point k = (0, 0.5, 0) to the zone-boundary point k = (0.5, 0.5, 0). The least direct gap lies at the zone-boundary point k = (0, 0, 0.5). Here k is in the reciprocal axes of the conventional cell."]}, "run_times": {"relaxation_and_ground_state": ["The learned potential PET-MAD, first guess at the structure, which DFT may not use (62 atoms): 42 s on 4 vCPUs (AMD EPYC).", "r²SCAN+rVV10 single point, 2 runs (62 atoms, spin-polarised): 17 s (24 k-points) and 22 s (16 k-points) on 16 vCPUs (AMD EPYC).", "r²SCAN+rVV10 relaxation, 5 runs (62 atoms): from 10 s (12 k-points, 5 steps) to 41 s (12 k-points, 16 steps) on 16 vCPUs (AMD EPYC), summing to 2.1 min.", "r²SCAN+rVV10 single point with band energies, 2 runs (62 atoms, 24 k-points): 14 s (bands at 30 k-points) and 17 s (bands at 54 k-points) on 16 vCPUs (AMD EPYC).", "Together these used 56 vCPU-minutes."]}}